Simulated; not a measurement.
{"formula": "CoPd2S4", "space_group": "Imma", "property": "band gap", "method": {"name": "HSE06, without phonons or spin–orbit coupling", "program": "dft", "known_error": "In our tests HSE06 closed several narrow gaps, of up to 0.3 eV, and an optical one of 0.75 eV. A zero can also be false where the real crystal has a lower symmetry."}, "notes": ["The calculation keeps the crystal's symmetry, so it could miss a gap that needs orbitals or charges to order, or atoms to pair."], "structure": {"cell": {"a": 6.793, "b": 7.049, "c": 9.794}, "sites": [["Co", "4c", 0.25, 0.25, 0.25], ["Pd", "4a", 0, 0, 0], ["Pd", "4e", 0, 0.25, 0.6296], ["S", "8h", 0, 0.0352, 0.2444], ["S", "8i", 0.2348, 0.25, 0.0201]], "relaxed_in": "r²SCAN", "starting_structure": "a calculated one from the Alexandria database"}, "values": {"band_gap_eV": 0.0}, "ground_state": {"method": "r²SCAN", "program": "dft", "energy_above_hull_meV_per_atom": 61, "band_gap_eV": 0.0, "magnetic_order": "none"}, "run_times": {"this_property": ["HSE06 single point with band energies (14 atoms, 4×4×4 k-mesh, bands at 3 k-points): 62 s on 16 vCPUs (AMD EPYC).", "HSE06 single point (14 atoms, 4×4×4 k-mesh): 16 s on 16 vCPUs (AMD EPYC).", "Together these used 21 vCPU-minutes."]}}